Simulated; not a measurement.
{"material": "amorphous SiO₂/largely crystalline HfO₂ with an oxide layer of 75% Rb and 25% Nb", "family": "dipole layers between amorphous silica and largely crystalline hafnia", "design": {"dopant": "Nb", "codopant": "Rb", "share": 75}, "added_cations_1e14_per_cm2": {"Nb": 1.81, "Rb": 5.44}, "method": "Learned potentials made this structure. NEP89 quenched the two films, and PET-MAD relaxed them, and then, with every mass set to 25 u, melted the middle of the stack at 5000 K, held it at 3200 K for 4.5 ps, cooled it to 1400 K in 9 ps and then to 100 K, and relaxed it. r²SCAN at 500 eV (PAW, Γ point, dipole correction) then relaxed it for up to 12 steps, towards 0.12 eV/Å. Atoms tagged 0 stayed where the potentials put them, and those tagged 2 moved as one body. The undoped stacks' and crystalline oxides' values were calculated beforehand in the DFT code, with the same PAW files. A threshold shift is the vacuum step of a blank, which is the same stack with a layer of HfO₂, less this stack's.", "check_against_measurements": "This method missed its check: for six elements, differences between mean shifts were 0.32 V off, where 0.25 was allowed and predicting no change gives 0.44. That supports a large change's direction, and not its size. The other quantities are unchecked. No measured shift was compared for Nb. No measured shift was compared for Rb.", "limits": "There is no silicon channel, gate metal or fixed charge, and the layer was put at the interface by hand. The potentials have no explicit long-range electrostatics. PET-MAD's energies favour large dipoles more than r²SCAN's do, so it probably exaggerates differences between layers. The slab's free faces can set its gap. The melt's height is fixed by an assumed volume for each oxide, which the added thickness mostly repeats.", "note": "This is one small glass. Its step scatters from glass to glass by 0.6 to 1.2 V, depending on the layer, so only the mean of many is a prediction. A state's shares are as the DFT code divides it among the atoms, and another division would give other shares.", "zero_of_the_shifts": "The blank only adds HfO₂ to HfO₂, which should shift nothing, yet its vacuum step lies 0.26 ± 0.05 V from that of the stack with no layer, for an unknown cause. So the zero of these shifts is unsure by about that much, and those from the blank were mostly more negative than the measured ones.", "threshold_shift_of_all_cells_V": {"mean": -1.664, "standard_error": 0.115, "cells": 126, "mean_from_the_stack_with_no_layer": -1.396}, "r2SCAN": {"vacuum_step_hafnia_less_silica_eV": 0.709, "slab_gap_eV": 3.531, "highest_filled_state_shares": {"O": 0.95, "Si": 0.0, "Hf": 0.05, "Rb": 0.0, "Nb": 0.0}, "lowest_empty_state_shares": {"O": 0.7, "Si": 0.24, "Hf": 0.01, "Rb": 0.06, "Nb": 0.0}, "threshold_shift_V": -2.404, "largest_force_left_eV_per_angstrom": 0.052, "dopants": {"Nb": {"effective_coordination_number": 4.05, "oxygen_bond_angstrom": 1.877, "share_of_its_oxygens_on_Si": 0.3, "share_of_its_oxygens_on_Hf": 0.4}, "Rb": {"effective_coordination_number": 5.17, "oxygen_bond_angstrom": 2.868, "share_of_its_oxygens_on_Si": 0.36, "share_of_its_oxygens_on_Hf": 0.52}}, "Si_O_Si_bridges": 46, "oxygens_on_one_Si": 4, "O_O_bonds": 0}, "structure_from_the_learned_potentials": {"cell_angstrom": [10.5, 10.5, 30.0], "elements": "O O O O O Si Si O O O O O O O Si O O Si O O O Si Si Si Si O O Si O O O Si O Si O O O O O O O Si O O O Si O Si O O Si Si O O Si O Si O O Si Si O O O Si O Si O O Si O Si O O O O Hf Hf O Hf Hf O O O O O O O O Hf O O Hf Hf O Hf O Hf Hf O O O Hf O Hf Hf O Hf O Hf O O O O Hf O Hf Hf O Hf O Hf O Hf O O O O O O O O O O O O O O O Hf Hf Hf O O O Rb Nb Nb O Rb O Rb Rb O O O O Rb O Rb", "tags": "0001000011000001111000010111010011111001001001101011111011010011100111102112122122111112222121222111112112221121221212221112111222121122212121121111111111111111", "positions_angstrom": [[8.595, 2.858, 5.469], [7.49, 2.323, 7.779], [4.572, 2.184, 8.063], [4.416, 6.424, 12.325], [8.938, 7.068, 8.72], [7.246, 3.088, 6.37], [4.482, 1.883, 6.474], [7.182, 4.684, 6.653], [7.661, 3.087, 11.852], [4.972, 10.378, 9.659], [0.291, 10.341, 8.133], [3.583, 8.041, 6.017], [9.866, 8.601, 6.427], [5.073, 6.066, 6.581], [10.054, 2.414, 6.071], [9.956, 4.543, 11.791], [3.359, 4.944, 10.289], [4.602, 1.492, 9.515], [2.989, 1.152, 9.781], [5.875, 2.416, 5.79], [7.478, 7.368, 6.619], [3.532, 6.531, 6.621], [8.811, 2.454, 8.701], [4.698, 7.752, 13.303], [6.568, 6.095, 7.156], [8.786, 3.766, 9.604], [2.668, 9.336, 10.966], [4.58, 3.133, 13.938], [2.935, 6.519, 8.142], [3.777, 3.877, 12.704], [10.207, 0.818, 5.733], [3.209, 9.513, 6.605], [3.572, 2.378, 14.926], [9.99, 8.702, 11.911], [0.72, 9.244, 12.771], [2.578, 0.534, 13.224], [9.036, 1.164, 9.646], [2.65, 5.409, 5.807], [6.499, 6.269, 8.777], [5.519, 2.296, 10.569], [4.184, 0.282, 6.229], [2.167, 3.931, 6.348], [0.944, 5.68, 9.825], [8.343, 9.506, 8.246], [10.048, 2.59, 7.681], [7.645, 6.859, 9.767], [5.655, 2.089, 13.227], [9.527, 10.202, 9.143], [7.817, 5.737, 10.941], [0.786, 3.398, 5.645], [3.412, 5.238, 11.91], [2.341, 9.6, 12.624], [9.992, 9.435, 10.467], [1.828, 5.571, 12.311], [0.502, 5.757, 11.382], [2.064, 4.099, 7.983], [3.347, 10.011, 9.67], [3.21, 8.448, 13.363], [1.741, 9.798, 6.009], [8.483, 4.267, 11.1], [8.673, 8.107, 7.451], [3.147, 9.31, 8.207], [10.212, 7.112, 11.706], [5.744, 8.765, 12.506], [7.087, 9.242, 11.786], [3.262, 2.797, 5.944], [2.335, 5.307, 9.054], [7.258, 8.282, 10.461], [7.041, 0.39, 11.673], [6.48, 1.923, 11.844], [8.517, 8.943, 12.602], [0.245, 10.005, 6.543], [3.967, 2.722, 24.464], [5.062, 2.684, 20.824], [2.268, 7.935, 18.785], [1.526, 2.721, 24.525], [8.988, 0.988, 20.354], [2.675, 4.471, 24.099], [9.175, 7.97, 22.51], [1.121, 9.732, 19.179], [0.086, 6.22, 23.0], [9.216, 9.726, 24.461], [7.842, 6.21, 20.537], [2.295, 4.636, 18.758], [10.298, 7.956, 18.852], [10.37, 9.728, 20.81], [7.836, 9.713, 20.749], [9.215, 2.725, 24.463], [6.774, 2.723, 24.518], [2.674, 0.971, 24.098], [6.455, 0.973, 22.7], [10.316, 4.543, 18.83], [7.921, 4.472, 24.092], [3.674, 4.485, 20.352], [1.525, 9.719, 24.523], [0.088, 2.722, 22.995], [9.178, 0.979, 22.507], [1.156, 2.743, 18.915], [3.661, 0.984, 20.358], [7.521, 8.058, 18.806], [7.547, 0.865, 18.834], [6.378, 2.687, 17.037], [2.674, 7.97, 24.101], [7.812, 2.705, 20.562], [1.078, 6.238, 19.308], [5.336, 6.223, 22.99], [6.45, 4.473, 22.701], [7.922, 7.972, 24.093], [5.059, 0.862, 18.893], [6.325, 2.668, 19.138], [3.927, 0.973, 22.513], [10.324, 6.229, 20.876], [6.774, 6.223, 24.516], [3.968, 9.725, 24.47], [8.935, 7.972, 20.356], [3.926, 7.977, 22.514], [3.68, 7.97, 20.376], [7.924, 0.973, 24.09], [1.203, 0.972, 22.709], [0.09, 9.72, 22.994], [5.05, 4.457, 18.908], [8.943, 4.43, 20.31], [2.559, 2.756, 20.456], [5.337, 2.722, 22.992], [7.535, 4.438, 18.727], [1.666, 10.424, 16.069], [2.542, 6.243, 20.709], [1.201, 4.473, 22.713], [1.527, 6.22, 24.531], [3.97, 6.223, 24.467], [2.548, 9.7, 20.631], [6.775, 9.724, 24.518], [5.066, 9.704, 20.902], [1.277, 2.644, 16.833], [9.172, 4.479, 22.508], [3.923, 4.477, 22.511], [9.216, 6.222, 24.472], [10.344, 2.72, 20.746], [1.203, 7.967, 22.712], [6.372, 9.713, 19.367], [5.336, 9.724, 22.995], [6.35, 6.237, 19.13], [10.307, 0.933, 18.811], [6.452, 7.974, 22.702], [0.324, 1.978, 14.297], [0.948, 2.005, 11.562], [1.763, 1.537, 15.295], [6.606, 4.397, 16.314], [5.031, 8.055, 18.862], [4.552, 10.336, 16.035], [8.222, 4.51, 15.588], [7.892, 7.72, 15.63], [8.959, 1.631, 16.431], [5.08, 6.259, 20.805], [5.387, 4.245, 14.801], [2.294, 0.903, 18.815], [6.244, 6.083, 17.056], [3.589, 6.538, 16.603], [5.262, 7.532, 14.742], [0.289, 4.64, 14.935]]}, "structure_after_r2SCAN": {"cell_angstrom": [10.5, 10.5, 30.0], "elements": "O O O O O Si Si O O O O O O O Si O O Si O O O Si Si Si Si O O Si O O O Si O Si O O O O O O O Si O O O Si O Si O O Si Si O O Si O Si O O Si Si O O O Si O Si O O Si O Si O O O O Hf Hf O Hf Hf O O O O O O O O Hf O O Hf Hf O Hf O Hf Hf O O O Hf O Hf Hf O Hf O Hf O O O O Hf O Hf Hf O Hf O Hf O Hf O O O O O O O O O O O O O O O Hf Hf Hf O O O Rb Nb Nb O Rb O Rb Rb O O O O Rb O Rb", "tags": "0001000011000001111000010111010011111001001001101011111011010011100111102112122122111112222121222111112112221121221212221112111222121122212121121111111111111111", "positions_angstrom": [[8.595, 2.858, 5.469], [7.49, 2.323, 7.779], [4.572, 2.184, 8.063], [4.474, 6.401, 12.206], [8.938, 7.068, 8.72], [7.246, 3.088, 6.37], [4.482, 1.883, 6.474], [7.182, 4.684, 6.653], [7.718, 3.042, 11.831], [5.056, 10.338, 9.57], [0.291, 10.341, 8.133], [3.583, 8.041, 6.017], [9.866, 8.601, 6.427], [5.073, 6.066, 6.581], [10.054, 2.414, 6.071], [9.996, 4.513, 11.764], [3.382, 4.904, 10.238], [4.674, 1.451, 9.489], [3.08, 1.094, 9.812], [5.875, 2.416, 5.79], [7.478, 7.368, 6.619], [3.532, 6.531, 6.621], [8.811, 2.454, 8.701], [4.775, 7.71, 13.199], [6.568, 6.095, 7.156], [8.792, 3.773, 9.586], [2.77, 9.182, 10.883], [4.643, 2.999, 13.828], [2.935, 6.519, 8.142], [3.859, 3.836, 12.62], [10.207, 0.818, 5.733], [3.209, 9.513, 6.605], [3.587, 2.24, 14.74], [10.028, 8.664, 11.878], [0.803, 9.174, 12.677], [2.684, 0.479, 12.945], [9.04, 1.163, 9.635], [2.65, 5.409, 5.807], [6.499, 6.269, 8.777], [5.651, 2.264, 10.464], [4.184, 0.282, 6.229], [2.167, 3.931, 6.348], [0.951, 5.672, 9.816], [8.343, 9.506, 8.246], [10.048, 2.59, 7.681], [7.662, 6.824, 9.768], [5.658, 1.928, 13.081], [9.527, 10.202, 9.143], [7.828, 5.706, 10.94], [0.786, 3.398, 5.645], [3.469, 5.196, 11.858], [2.417, 9.492, 12.512], [10.001, 9.408, 10.439], [1.888, 5.547, 12.272], [0.535, 5.727, 11.387], [2.064, 4.099, 7.983], [3.435, 9.965, 9.659], [3.284, 8.389, 13.306], [1.741, 9.798, 6.009], [8.517, 4.245, 11.105], [8.673, 8.107, 7.451], [3.147, 9.31, 8.207], [10.217, 7.072, 11.684], [5.76, 8.782, 12.402], [7.145, 9.22, 11.751], [3.262, 2.797, 5.944], [2.335, 5.307, 9.054], [7.311, 8.251, 10.442], [7.153, 0.35, 11.583], [6.564, 1.865, 11.768], [8.565, 8.918, 12.584], [0.245, 10.005, 6.543], [4.22, 2.192, 23.972], [5.311, 2.17, 20.32], [2.554, 7.414, 18.293], [1.778, 2.192, 24.032], [9.235, 0.453, 19.877], [2.927, 3.941, 23.606], [9.427, 7.441, 22.018], [1.38, 9.201, 18.707], [0.339, 5.69, 22.508], [9.468, 9.196, 23.968], [8.108, 5.666, 20.028], [2.567, 4.111, 18.289], [10.579, 7.422, 18.359], [10.612, 9.182, 20.316], [8.088, 9.186, 20.294], [9.467, 2.195, 23.97], [7.026, 2.193, 24.025], [2.926, 0.441, 23.606], [6.707, 0.443, 22.207], [10.578, 4.048, 18.348], [8.173, 3.942, 23.599], [3.953, 3.955, 19.86], [1.778, 9.189, 24.031], [0.341, 2.193, 22.502], [9.43, 0.449, 22.014], [1.39, 2.206, 18.509], [3.912, 0.456, 19.884], [7.815, 7.56, 18.337], [7.816, 0.312, 18.348], [6.609, 2.115, 16.556], [2.926, 7.44, 23.608], [8.066, 2.192, 20.037], [1.367, 5.718, 18.853], [5.589, 5.693, 22.498], [6.703, 3.943, 22.208], [8.174, 7.442, 23.6], [5.325, 0.336, 18.437], [6.57, 2.105, 18.642], [4.179, 0.443, 22.02], [10.578, 5.709, 20.385], [7.027, 5.694, 24.023], [4.22, 9.195, 23.977], [9.216, 7.447, 19.874], [4.178, 7.447, 22.021], [3.94, 7.451, 19.902], [8.176, 0.443, 23.597], [1.455, 0.442, 22.216], [0.342, 9.19, 22.501], [5.341, 3.946, 18.399], [9.203, 3.908, 19.815], [2.82, 2.223, 19.991], [5.589, 2.193, 22.499], [7.813, 3.892, 18.131], [1.61, 10.066, 15.479], [2.805, 5.721, 20.241], [1.453, 3.944, 22.22], [1.78, 5.69, 24.038], [4.222, 5.693, 23.974], [2.789, 9.176, 20.151], [7.028, 9.194, 24.026], [5.305, 9.176, 20.413], [1.378, 2.198, 16.473], [9.424, 3.949, 22.015], [4.176, 3.947, 22.018], [9.468, 5.692, 23.979], [10.588, 2.206, 20.26], [1.455, 7.437, 22.219], [6.647, 9.183, 18.914], [5.588, 9.194, 22.502], [6.605, 5.754, 18.671], [10.57, 0.398, 18.357], [6.705, 7.444, 22.209], [0.399, 1.844, 13.924], [1.013, 2.039, 11.367], [1.819, 1.241, 14.865], [6.967, 3.909, 16.06], [5.318, 7.521, 18.41], [4.529, 10.058, 15.894], [8.452, 3.987, 15.105], [8.049, 7.424, 15.389], [9.122, 0.93, 15.92], [5.325, 5.724, 20.318], [5.533, 4.027, 14.674], [2.572, 0.368, 18.304], [6.585, 5.668, 16.634], [3.913, 5.9, 16.193], [5.401, 7.466, 14.601], [0.503, 4.422, 15.228]]}, "run_times": ["melt and quench of 2 cells with the learned potential PET-MAD, 64 runs (160 atoms): 2,134 to 6,205 s each on 4 vCPUs (AMD EPYC, Intel Xeon).", "r²SCAN relaxation, 126 runs (160 atoms): 122 to 906 s each on 16 vCPUs (AMD EPYC, Intel Xeon).", "HSE06 single point, 4 runs (160 atoms): 405 to 897 s each on 16 vCPUs (AMD EPYC, Intel Xeon)."]}